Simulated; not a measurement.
{"formula": "La3Zn2Al", "space_group": "P-3m1", "property": "relaxed structure and formation energy", "method": {"name": "r²SCAN", "program": "dft", "known_error": "On alloys and other crystals with few anions or none in our tests, it missed measured formation enthalpies by 0.05 eV per atom and volumes by 1.5% on average. Its competing phases and elements may have used any of our builds. Put on one zero, their energies agreed within 0.13 meV per atom in nine of ten, but about one magnetic run in fifty ended in another state."}, "notes": ["A learned potential took the relaxation's first steps, and DFT finished it. No distortion of lower symmetry was looked for, except any that an order of spins or orbitals brings, so the crystal may be unstable against one.", "The hull is built from a list of measured and predicted phases of these elements, in the same method. Most of those were relaxed by a learned potential and then loosely by DFT, which in a few left the potential's cell as it was.", "The states at the Fermi level are averaged over about 0.1 eV.", "A label such as La1 counts that element's sites, in the structure's order.", "The formation energy is relative to double hcp La, hcp Zn and fcc Al.", "Our list of phases has no other structure of this formula, so none was compared."], "structure": {"cell": {"a": 5.338, "c": 13.108}, "sites": [["La", "2c", 0, 0, 0.2478], ["La", "2d", "1/3", "2/3", 0.0794], ["La", "2d", "1/3", "2/3", 0.5816], ["Zn", "1a", 0, 0, 0], ["Zn", "1b", 0, 0, 0.5], ["Zn", "2d", "1/3", "2/3", 0.8305], ["Al", "2d", "1/3", "2/3", 0.3307]], "relaxed_in": "r²SCAN", "before_relaxation": {"source": "a calculated one from the Alexandria database", "space_group": "P-3m1", "cell": {"a": 5.338, "c": 13.082}, "sites": [["La", "2c", 0, 0, 0.2487], ["La", "2d", "1/3", "2/3", 0.0809], ["La", "2d", "1/3", "2/3", 0.5823], ["Zn", "1a", 0, 0, 0], ["Zn", "1b", 0, 0, 0.5], ["Zn", "2d", "1/3", "2/3", 0.8315], ["Al", "2d", "1/3", "2/3", 0.3318]]}}, "values": {"formation_energy_eV_per_atom": -0.342, "energy_above_hull_meV_per_atom": 32, "cohesive_energy_eV_per_atom": 3.4, "band_gap_eV": 0.0, "states_at_fermi_level_per_eV_per_atom": 1.06, "unenhanced_sommerfeld_coefficient_mJ_per_K2_per_mol_of_atoms": 2.49, "density_g_per_cm3": 5.9, "volume_Å3_per_atom": 26.95, "magnetic_order": "none", "dimensions_of_bonding": 3, "is_polar": false, "nearest_neighbours_Å": {"La–Zn": 3.25, "La–Al": 3.27}, "neighbours": {"La1": "5 Zn (4 at 3.25 and 1 at 3.31 Å), 3 Al at 3.27 Å and 6 La (3 at 3.79 and 3 at 3.81 Å)", "La2": "7 Zn (3 at 3.25, 1 at 3.26 and 3 at 3.30 Å), 1 Al at 3.29 Å and 6 La (3 at 3.72 and 3 at 3.79 Å)", "La3": "4 Zn at 3.26 Å, 4 Al at 3.29 Å and 6 La (3 at 3.75 and 3 at 3.81 Å)", "Zn1, Zn2 and Zn3": "8 La at 3.25 to 3.31 Å", "Al": "8 La (3 at 3.27 and 5 at 3.29 Å)"}, "shortest_distances_of_other_pairs_Å": {"Zn–Al": 3.74, "Zn–Zn": 3.8}, "lowest_mixture_of_other_formulas": [{"formula": "LaZn", "space_group": "Pm-3m", "share_of_atoms": 0.667, "formation_energy_eV_per_atom": -0.329, "structure_is_from": "the Materials Project"}, {"formula": "LaAl", "space_group": "Cmcm", "share_of_atoms": 0.333, "formation_energy_eV_per_atom": -0.466, "structure_is_from": "the Materials Project"}], "energy_above_that_mixture_meV_per_atom": 32}, "notes_on_the_results": {"notes": ["The relaxed crystal is itself among the listed phases, one from Alexandria.", "No lower state came from starting with parallel or opposed spins."]}, "run_times": {"relaxation_and_ground_state": ["The learned potential PET-MAD, first guess at the structure, which DFT may not use (12 atoms): 10 s on 4 vCPUs (Intel Xeon).", "r²SCAN single point, 10 runs (12 atoms): from 12 s (144 k-points, light settings) to 34 s (144 k-points, spin-polarised, light settings) on 4 vCPUs (AMD EPYC), summing to 4.0 min.", "r²SCAN single point, 2 runs (24 atoms, spin-polarised, light settings): 18 s (128 k-points) and 55 s (72 k-points) on 16 vCPUs (AMD EPYC).", "r²SCAN relaxation (12 atoms, 144 k-points, 4 steps): 10 s on 16 vCPUs (AMD EPYC).", "r²SCAN single point with band energies (12 atoms, 144 k-points, bands at 69 k-points): 14 s on 16 vCPUs (AMD EPYC).", "Together these used 43 vCPU-minutes."]}}